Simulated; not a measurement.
{"formula": "W", "space_group": "Im-3m", "property": "the elastic constants, and the bulk, shear and Young's moduli, in a hybrid", "method": {"name": "small strains in a hybrid, starting from the crystal as relaxed in r²SCAN0", "program": "dft", "run_in": "r²SCAN0", "as_run": ["The DFT code strained the relaxed crystal in r²SCAN0. Its stresses are corrected for a coarse k-mesh by runs of r²SCAN. r²SCAN has next to no gap there, so that correction is rough. With unscreened exchange a metal's shear constants may be further off."], "in_general": "The crystal is strained slightly along each independent direction, in the hybrid that relaxed it and its own magnetic order. Each cell's atoms are relaxed on a coarse k-mesh, and r²SCAN's change of stress on a fine one corrects for that, except in a magnetic or correlated insulator, or where a strain nearly closes r²SCAN's gap. The moduli are Hill's means at 0 K. The DFT code relaxes the crystal and each strained cell's atoms, and gives the stresses. Our own scripts combine them and fit the constants."}, "caution": "Some of these results are doubtful; see the notes after them.", "values": {"bulk_modulus_in_GPa": 347, "shear_modulus_in_GPa": 196, "Young's_modulus_in_GPa": 494}, "structure": {"cell": {"a": 3.157}, "sites": [["W", "2a", 0, 0, 0]], "relaxed_in": "r²SCAN0", "starting_structure": "a measured one from the Crystallography Open Database"}, "notes_on_the_results": {"notes": ["The DFT code strained the relaxed crystal in r²SCAN0. Its stresses are corrected for a coarse k-mesh by runs of r²SCAN. r²SCAN has next to no gap there, so that correction is rough. With unscreened exchange a metal's shear constants may be further off.", "Elastic constants in GPa (atoms relaxed under strains of about 2%): C₁₁ = 620, C₁₂ = 210, C₄₄ = 189.", "A polycrystal, by Hill's mean: bulk modulus 347 GPa, shear modulus 196 GPa, Young's modulus 494 GPa, Poisson's ratio 0.26.", "With 4,096 k-points on the coarse mesh in place of 2,744, the bulk and shear moduli are 349 and 187 GPa, and single strains' stiffnesses move by up to 11%.", "Held at the hybrid's lattice and not its own, and with its atoms relaxed, r²SCAN gives a bulk modulus of 336 GPa and a shear modulus of 168 GPa."], "on_the_method": {"caveats": ["With 4,096 k-points on the coarse mesh in place of 2,744, the bulk and shear moduli are 349 and 187 GPa, and single strains' stiffnesses move by up to 11%."]}}, "run_times": {"this_calculation": ["r²SCAN relaxation in a fixed cell for the elastic constants (1 atom, 30×30×30 k-mesh, 1 step): 4 s on 4 vCPUs (AMD EPYC).", "r²SCAN relaxation in a fixed cell for the elastic constants, 2 runs (1 atom, 30×30×30 k-mesh, 1 step): 10 s each on 16 vCPUs (AMD EPYC).", "r²SCAN0 relaxation in a fixed cell for the elastic constants, 2 runs (1 atom, 14×14×14 k-mesh, 1 step): 93 s to 2.1 min each on 16 vCPUs (AMD EPYC).", "r²SCAN single point for the elastic constants, 6 runs (1 atom): from 3 s (14×14×14 k-mesh) to 16 s (30×30×30 k-mesh) on 4 vCPUs, summing to 46 s.", "r²SCAN0 single point for the elastic constants, 2 runs (1 atom, 16×16×16 k-mesh): 57 to 85 s each on 16 vCPUs.", "Together these used 1.8 vCPU-hours."]}}